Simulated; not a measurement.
{"material": "Cr₃Si on O-terminated diamond(001)", "family": "contacts to diamond", "design": {"semiconductor": "diamond", "face": "(001)", "contact": "Cr3Si", "termination": "O"}, "name": "Cr₃Si on O-terminated diamond(001)", "semiconductor": "diamond", "semiconductor_face": "(001)", "contact": "Cr3Si", "contact_structure": "A15", "contact_space_group": "Pm-3n", "spin": "none, so any magnetic order is left out", "terminating_element": "O", "segregated_element": null, "method": "Periodic cells of alternating semiconductor and contact, each with two interfaces and its own orientation of the contact, which takes the strain. The learned potential PET-MAD chose each cell's endings and arrangement. Our DFT code then relaxed all but the semiconductor's middle in r²SCAN (PAW, 480 eV). A barrier joins r²SCAN's Fermi level to the bulk's HSE06 band edges through the electrostatic potential in that middle, with spin–orbit coupling in the valence edge. It and the interface energy are means of the cell's two interfaces. The interface energy is against the bulk semiconductor and the strained contact, whose strain energy is the learned potential's, at the chemical potentials given, which are in the middle of any range that is left free, and against the pure element for any added atoms. That with no reservoir has each cell at the potentials that favour it least, of those that the two crystals allow. A relaxation has settled once its forces are under 0.12 eV/Å and the next step promises under 0.03 eV, or once they are under 0.35 eV/Å and two steps have gained under 0.03 eV.", "check_against_measurements": {"summary": "This method failed its comparison with measurements on such contacts. Against published hole barriers of 38 contacts on bare or terminated diamond, it was 0.62 eV off (root mean square), and 0.31 eV too high on average. The difference between two contacts or terminations was 0.66 eV off, which ties with the 0.67 eV of predicting none. Compounds and interface energies are unchecked. That comparison came before terminated faces were made to keep their order, and a rerun of most of those cases was no better. The calculated gap is 5.30 eV, against a measured 5.47 (as quoted by Baumann and Nemanich, Journal of Applied Physics 83, 2072, 1998). So these values are this method's, and aren't known to be a real contact's.", "properties": {}}, "notes": ["with one cell, the barrier is that of the arrangement found, and another search could give a different one", "the interface energy includes the added atoms' binding, against their own gas or crystal, so it can be negative", "every interface is clean and at 0 K; the search lets the outer 3 to 4 Å of each crystal mix, which for a reactive metal can take up most or all of the contact, as that may be only 11 Å thick", "the search is short and can miss the lowest arrangement, and the barriers have no image lowering or band bending", "the k-mesh is shifted to leave out the zone's centre, so states at a band's very edge aren't sampled; a negative barrier means that the Fermi level lies in the band, and its size is rough", "VASP supplied the band edges' small steps from the k-mesh to the true extrema, and the spin–orbit shift", "each face has one terminating atom for each of its outer atoms, and the search favoured arrangements that keep that layer on it under the contact"], "electron_barrier_eV": 3.3, "hole_barrier_eV": 2.0, "hse06_band_gap_eV": 5.3, "interface_energy_J_per_m2": -0.82, "interface_energy_with_no_reservoir_J_per_m2": -0.82, "values_are": "means over the cells", "cells_without_a_result": 0, "barrier_standard_error_eV": 0.52, "barrier_standard_error_is": "from the 0.52 eV by which such a contact's cells usually scatter", "chemical_potentials_against_the_elements_eV": {"C": 0.0, "Cr": -0.23, "Si": -0.7}, "cells": [{"contact_face": "(110)", "contact_strains_percent": [3.2, -2.6], "area_angstrom2": 57.1, "formula": "C189Cr48O18Si16", "electron_barrier_eV": 3.3, "hole_barrier_eV": 2.0, "interface_energy_J_per_m2": -0.82, "rough_electron_barriers_at_the_semiconductors_upper_and_lower_faces_from_the_field_in_its_middle_eV": [3.16, 3.44], "k_mesh": [4, 4, 1], "largest_force_eV_per_angstrom": 0.241, "relaxation_settled": true, "thickest_mixed_layer_angstrom": 0.0, "contact_atoms": 64, "contact_atoms_over_3.6_angstrom_from_the_semiconductors": 52, "structure_from_the_learned_potential": {"lattice_angstrom": [[-7.553, 0.0, 0.0], [-2.518, -7.553, 0.0], [1.363, 3.804, 34.821]], "species": ["Cr", "Cr", "Cr", "Cr", "Cr", "Cr", "Cr", "Cr", "Cr", "Cr", "Cr", "Cr", "Si", "Si", "Si", "Si", "Cr", "Cr", "Cr", "Cr", "O", "O", "O", "O", "O", "O", "O", "O", "O", "C", "C", "C", "C", "C", "C", "C", "C", "C", "C", "C", "C", "C", "C", "C", "C", "C", "C", "C", "C", "C", "C", "C", "C", "C", "C", "C", "C", "C", "C", "C", "C", "C", "C", "C", "C", "C", "C", "C", "C", "C", "C", "C", "C", "C", "C", "C", "C", "C", "C", "C", "C", "C", "C", "C", "C", "C", "C", "C", "C", "C", "C", "C", "C", "C", "C", "C", "C", "C", "C", "C", "C", "C", "C", "C", "C", "C", "C", "C", "C", "C", "C", "C", "C", "C", "C", "C", "C", "C", "C", "C", "C", "C", "C", "C", "C", "C", "C", "C", "C", "C", "C", "C", "C", "C", "C", "C", "C", "C", "C", "C", "C", "C", "C", "C", "C", "C", "C", "C", "C", "C", "C", "C", "C", "C", "C", "C", "C", "C", "C", "C", "C", "C", "C", "C", "C", "C", "C", "C", "C", "C", "C", "C", "C", "C", "C", "C", "C", "C", "C", "C", "C", "C", "C", "C", "C", "C", "C", "C", "C", "C", "C", "C", "C", "C", "C", "C", "C", "C", "C", "C", "C", "C", "C", "C", "C", "C", "C", "C", "C", "C", "C", "C", "C", "C", "C", "C", "C", "C", "O", "O", "O", "O", "O", "O", "O", "O", "O", "Cr", "Cr", "Cr", "Cr", "Cr", "Cr", "Cr", "Cr", "Si", "Si", "Si", "Si", "Cr", "Cr", "Cr", "Cr", "Cr", "Cr", "Cr", "Cr", "Cr", "Cr", "Cr", "Cr", "Si", "Si", "Si", "Si", "Cr", "Cr", "Cr", "Cr", "Cr", "Cr", "Cr", "Cr", "Cr", "Cr", "Cr", "Cr", "Si", "Si", "Si", "Si"], "cartesian_positions_angstrom": [[-6.241, -2.595, -13.987], [-3.713, -6.365, -13.978], [-8.749, -7.284, -13.974], [-3.719, -3.509, -13.966], [-6.24, -6.835, -13.222], [-1.188, -3.045, -13.223], [-2.446, -1.158, -13.171], [-7.488, -4.94, -13.148], [-7.579, -0.77, -12.363], [-5.037, -4.569, -12.366], [-2.378, -5.301, -12.344], [-4.894, -1.549, -12.324], [-4.308, -6.799, -11.649], [-6.822, -3.033, -11.65], [-3.091, -3.052, -11.644], [-8.188, -6.835, -11.626], [-3.596, -0.668, -10.82], [-6.321, -5.595, -10.745], [-1.323, -1.606, -10.73], [-8.636, -4.396, -10.684], [-1.187, -2.941, -9.368], [-6.254, -4.553, -9.302], [-6.322, -6.995, -9.265], [-6.292, -0.512, -9.152], [-8.845, -5.299, -9.1], [-1.275, -0.697, -9.096], [-3.794, -1.499, -8.776], [-3.79, -6.061, -8.762], [-3.762, -3.777, -8.75], [-3.785, -7.393, -8.12], [-3.781, -0.135, -8.111], [-6.294, -0.111, -8.017], [-1.246, -3.058, -7.991], [-3.772, -2.624, -7.942], [-3.766, -4.961, -7.932], [-6.279, -4.49, -7.933], [-8.823, -4.676, -7.886], [-6.277, -2.968, -7.74], [-5.037, -7.536, -7.197], [-5.027, -0.007, -7.194], [-2.522, -7.511, -7.199], [-7.543, -2.592, -7.135], [-2.497, -2.587, -7.122], [-7.545, -4.952, -7.105], [-5.031, -4.956, -7.093], [-5.04, -2.566, -7.067], [-2.516, -4.984, -7.052], [-7.563, -1.269, -6.303], [-7.534, -6.277, -6.294], [-2.484, -1.266, -6.29], [-5.061, -6.274, -6.275], [-5.041, -1.272, -6.258], [-2.508, -6.29, -6.247], [-2.529, -3.774, -6.154], [-5.005, -3.784, -6.131], [-7.559, -3.787, -6.131], [-1.247, -1.26, -5.377], [-6.296, -1.259, -5.364], [-6.296, -6.294, -5.368], [-8.803, -6.297, -5.369], [-3.769, -1.257, -5.376], [-3.778, -6.293, -5.357], [-1.26, -3.778, -5.287], [-6.292, -3.78, -5.284], [-3.765, -3.766, -5.284], [-3.777, -7.555, -4.471], [-8.812, -7.548, -4.468], [-6.292, -7.554, -4.47], [-1.261, -2.514, -4.444], [-6.296, -2.517, -4.443], [-8.812, -5.049, -4.439], [-6.295, -5.044, -4.44], [-3.777, -5.036, -4.44], [-3.773, -2.505, -4.441], [-2.518, -5.036, -3.561], [-2.518, -2.518, -3.561], [-7.553, -5.036, -3.561], [-7.553, -2.518, -3.561], [-7.553, 0.0, -3.561], [-5.036, -5.036, -3.561], [-5.036, -2.518, -3.561], [-5.036, 0.0, -3.561], [-2.518, 0.0, -3.561], [-2.518, -3.777, -2.67], [-2.518, -1.259, -2.67], [-7.553, -3.777, -2.67], [-7.553, -1.259, -2.67], [-2.518, -6.294, -2.67], [-5.036, -3.777, -2.67], [-5.036, -1.259, -2.67], [-7.553, -6.294, -2.67], [-5.036, -6.294, -2.67], [-8.812, -6.294, -1.78], [-1.259, -3.777, -1.78], [-6.294, -6.294, -1.78], [-6.294, -3.777, -1.78], [-6.294, -1.259, -1.78], [-3.777, -6.294, -1.78], [-3.777, -3.777, -1.78], [-3.777, -1.259, -1.78], [-1.259, -1.259, -1.78], [-8.812, -5.036, -0.89], [-1.259, -2.518, -0.89], [-6.294, -5.036, -0.89], [-6.294, -2.518, -0.89], [-6.294, 0.0, -0.89], [-3.777, -5.036, -0.89], [-3.777, -2.518, -0.89], [-3.777, 0.0, -0.89], [-1.259, 0.0, -0.89], [-7.553, -7.553, 0.0], [-7.553, -5.036, 0.0], [-5.036, -7.553, 0.0], [-5.036, -5.036, 0.0], [-5.036, -2.518, 0.0], [-2.518, -7.553, 0.0], [-2.518, -5.036, 0.0], [-2.518, -2.518, 0.0], [-7.553, -2.518, 0.0], [-7.553, -6.294, 0.89], [-7.553, -3.777, 0.89], [-5.036, -6.294, 0.89], [-5.036, -3.777, 0.89], [-5.036, -1.259, 0.89], [-2.518, -6.294, 0.89], [-2.518, -3.777, 0.89], [-2.518, -1.259, 0.89], [-7.553, -1.259, 0.89], [-3.777, -1.259, 1.78], [-6.294, -6.294, 1.78], [-1.259, -1.259, 1.78], [-3.777, -6.294, 1.78], [-3.777, -3.777, 1.78], [-6.294, -1.259, 1.78], [-8.812, -6.294, 1.78], [-8.812, -3.777, 1.78], [-6.294, -3.777, 1.78], [-6.294, -7.553, 2.67], [-6.294, -5.036, 2.67], [-3.777, -7.553, 2.67], [-3.777, -5.036, 2.67], [-3.777, -2.518, 2.67], [-8.812, -7.553, 2.67], [-8.812, -5.036, 2.67], [-1.259, -2.518, 2.67], [-6.294, -2.518, 2.67], [-2.518, -2.518, 3.561], [-2.518, 0.0, 3.561], [-7.553, -2.518, 3.561], [-2.518, -7.553, 3.561], [-2.518, -5.036, 3.561], [-5.036, -2.518, 3.561], [-7.553, -7.553, 3.561], [-7.553, -5.036, 3.561], [-5.036, -5.036, 3.561], [-5.038, -6.294, 4.446], [-7.546, -3.778, 4.446], [-7.552, -6.293, 4.447], [-7.561, -1.258, 4.448], [-5.037, -1.257, 4.45], [-5.038, -3.778, 4.448], [-2.522, -6.296, 4.451], [-2.521, -3.776, 4.448], [-2.516, -1.258, 4.452], [-6.292, -6.301, 5.334], [-6.29, -3.772, 5.337], [-6.297, -1.258, 5.333], [-8.812, -6.289, 5.33], [-8.809, -3.785, 5.324], [-3.778, -1.272, 5.341], [-1.261, -1.256, 5.344], [-3.787, -6.283, 5.342], [-3.783, -3.778, 5.343], [-6.3, -5.037, 6.211], [-1.256, -2.53, 6.206], [-6.296, -2.508, 6.226], [-3.791, -0.013, 6.221], [-8.806, -5.044, 6.226], [-8.81, -7.545, 6.216], [-3.773, -7.534, 6.228], [-3.784, -2.532, 6.24], [-3.78, -5.024, 6.244], [-7.549, -2.498, 7.084], [-7.544, -5.049, 7.094], [-2.513, -2.538, 7.094], [-5.045, -7.547, 7.092], [-5.053, -5.022, 7.118], [-10.057, -7.536, 7.118], [-5.05, -0.025, 7.127], [-5.05, -2.529, 7.158], [-2.513, -5.045, 7.138], [-7.553, -3.769, 7.92], [-2.507, -1.304, 7.943], [-7.532, -6.352, 7.99], [-5.052, -6.244, 7.986], [-7.559, -1.201, 7.98], [-5.05, -1.279, 8.06], [-2.502, -3.798, 8.019], [-5.073, -3.778, 8.071], [-2.511, -6.286, 8.056], [-6.286, -6.317, 8.893], [-8.742, -3.77, 8.833], [-3.713, -1.291, 8.896], [-1.269, -1.238, 8.815], [-6.404, -3.785, 8.926], [-8.754, -6.286, 8.95], [-6.372, -1.246, 8.987], [-3.755, -3.796, 8.974], [-3.827, -6.271, 8.944], [-3.31, -0.046, 9.695], [-0.957, -2.475, 9.597], [-6.706, -5.084, 9.716], [-8.33, -4.991, 9.728], [-3.853, -2.546, 9.766], [-4.172, -7.549, 9.696], [-6.886, -2.51, 9.802], [-8.797, -7.53, 9.805], [-3.768, -5.037, 9.823], [-3.662, -0.255, 10.985], [-1.766, -2.457, 10.736], [-6.211, -5.167, 11.006], [-4.301, -2.562, 10.912], [-8.727, -7.514, 11.033], [-8.689, -4.851, 11.046], [-3.647, -5.021, 11.08], [-6.81, -2.555, 11.17], [-3.711, -7.601, 10.998], [-6.044, -6.683, 12.418], [-8.449, -3.15, 12.254], [-2.288, -1.124, 12.172], [-7.417, -5.014, 12.473], [-3.796, -3.512, 12.677], [-3.598, -6.344, 12.655], [-6.088, -2.539, 12.965], [-8.715, -7.314, 12.947], [-4.24, -1.135, 13.736], [-8.026, -1.134, 13.749], [-5.411, -4.839, 13.841], [-1.861, -4.901, 13.783], [-2.396, -2.579, 14.415], [-7.428, -6.33, 14.507], [-4.839, -7.209, 14.501], [-7.348, -3.482, 14.543], [-9.921, -6.817, 15.28], [-4.846, -2.991, 15.326], [-6.131, -1.137, 15.307], [-3.61, -4.913, 15.377], [-8.655, -4.451, 16.131], [-3.602, -0.66, 16.098], [-6.131, -5.369, 16.149], [-1.1, -1.609, 16.09], [-6.751, -3.012, 16.902], [-4.238, -6.803, 16.902], [-2.974, -3.013, 16.886], [-8.027, -6.807, 16.895], [-4.872, -4.449, 17.687], [-7.399, -0.674, 17.673], [-4.861, -1.597, 17.681], [-2.35, -5.372, 17.679], [-2.352, -1.135, 18.47], [-7.387, -4.911, 18.47], [-6.13, -6.798, 18.489], [-8.648, -3.019, 18.486], [-6.136, -2.557, 19.279], [-3.619, -6.337, 19.284], [-3.604, -3.483, 19.282], [-8.641, -7.26, 19.284], [-4.238, -1.134, 20.064], [-9.268, -4.905, 20.056], [-8.02, -1.132, 20.067], [-5.506, -4.913, 20.069]]}, "structure_relaxed_in_r2scan": {"lattice_angstrom": [[-7.553, 0.0, 0.0], [-2.518, -7.553, 0.0], [1.449, 3.809, 34.86]], "species": ["Cr", "Cr", "Cr", "Cr", "Cr", "Cr", "Cr", "Cr", "Cr", "Cr", "Cr", "Cr", "Si", "Si", "Si", "Si", "Cr", "Cr", "Cr", "Cr", "O", "O", "O", "O", "O", "O", "O", "O", "O", "C", "C", "C", "C", "C", "C", "C", "C", "C", "C", "C", "C", "C", "C", "C", "C", "C", "C", "C", "C", "C", "C", "C", "C", "C", "C", "C", "C", "C", "C", "C", "C", "C", "C", "C", "C", "C", "C", "C", "C", "C", "C", "C", "C", "C", "C", "C", "C", "C", "C", "C", "C", "C", "C", "C", "C", "C", "C", "C", "C", "C", "C", "C", "C", "C", "C", "C", "C", "C", "C", "C", "C", "C", "C", "C", "C", "C", "C", "C", "C", "C", "C", "C", "C", "C", "C", "C", "C", "C", "C", "C", "C", "C", "C", "C", "C", "C", "C", "C", "C", "C", "C", "C", "C", "C", "C", "C", "C", "C", "C", "C", "C", "C", "C", "C", "C", "C", "C", "C", "C", "C", "C", "C", "C", "C", "C", "C", "C", "C", "C", "C", "C", "C", "C", "C", "C", "C", "C", "C", "C", "C", "C", "C", "C", "C", "C", "C", "C", "C", "C", "C", "C", "C", "C", "C", "C", "C", "C", "C", "C", "C", "C", "C", "C", "C", "C", "C", "C", "C", "C", "C", "C", "C", "C", "C", "C", "C", "C", "C", "C", "C", "C", "C", "C", "C", "C", "C", "C", "C", "O", "O", "O", "O", "O", "O", "O", "O", "O", "Cr", "Cr", "Cr", "Cr", "Cr", "Cr", "Cr", "Cr", "Si", "Si", "Si", "Si", "Cr", "Cr", "Cr", "Cr", "Cr", "Cr", "Cr", "Cr", "Cr", "Cr", "Cr", "Cr", "Si", "Si", "Si", "Si", "Cr", "Cr", "Cr", "Cr", "Cr", "Cr", "Cr", "Cr", "Cr", "Cr", "Cr", "Cr", "Si", "Si", "Si", "Si"], "cartesian_positions_angstrom": [[-6.329, -2.598, -13.987], [-3.824, -6.356, -14.006], [-8.888, -7.302, -13.986], [-3.841, -3.546, -14.006], [-6.361, -6.854, -13.237], [-1.299, -3.055, -13.23], [-2.572, -1.177, -13.19], [-7.606, -4.949, -13.193], [-7.618, -0.744, -12.379], [-5.149, -4.553, -12.359], [-2.507, -5.34, -12.34], [-5.089, -1.597, -12.369], [-4.413, -6.807, -11.7], [-6.942, -3.042, -11.67], [-3.252, -3.081, -11.69], [-8.28, -6.841, -11.667], [-3.565, -0.746, -10.697], [-6.467, -5.552, -10.726], [-1.566, -1.551, -10.664], [-8.706, -4.401, -10.703], [-1.282, -2.941, -9.392], [-6.158, -4.58, -9.287], [-6.324, -6.998, -9.27], [-6.277, -0.479, -9.155], [-8.845, -5.294, -9.11], [-1.236, -0.697, -9.07], [-3.816, -1.511, -8.764], [-3.798, -6.06, -8.762], [-3.77, -3.789, -8.758], [-3.786, -7.376, -8.107], [-3.79, -0.146, -8.119], [-6.298, -0.098, -8.017], [-1.268, -3.059, -8.011], [-3.777, -2.646, -7.94], [-3.774, -4.962, -7.929], [-6.273, -4.482, -7.928], [-8.818, -4.673, -7.898], [-6.283, -2.958, -7.789], [-5.045, -7.536, -7.206], [-5.026, -0.016, -7.193], [-2.532, -7.508, -7.19], [-7.557, -2.595, -7.148], [-2.501, -2.594, -7.129], [-7.546, -4.954, -7.11], [-5.036, -4.96, -7.085], [-5.039, -2.577, -7.071], [-2.515, -4.989, -7.061], [-7.571, -1.268, -6.305], [-7.537, -6.282, -6.297], [-2.491, -1.268, -6.297], [-5.069, -6.277, -6.274], [-5.043, -1.276, -6.254], [-2.504, -6.285, -6.247], [-2.535, -3.778, -6.154], [-5.004, -3.78, -6.13], [-7.565, -3.779, -6.14], [-1.258, -1.26, -5.38], [-6.304, -1.26, -5.371], [-6.301, -6.294, -5.366], [-8.801, -6.291, -5.366], [-3.768, -1.263, -5.372], [-3.782, -6.296, -5.363], [-1.267, -3.775, -5.292], [-6.293, -3.776, -5.291], [-3.767, -3.775, -5.278], [-3.778, -7.555, -4.47], [-8.812, -7.55, -4.47], [-6.292, -7.555, -4.469], [-1.26, -2.512, -4.446], [-6.297, -2.514, -4.444], [-8.811, -5.041, -4.441], [-6.296, -5.042, -4.442], [-3.776, -5.045, -4.438], [-3.772, -2.51, -4.439], [-2.518, -5.036, -3.561], [-2.518, -2.518, -3.561], [-7.553, -5.036, -3.561], [-7.553, -2.518, -3.561], [-7.553, 0.0, -3.561], [-5.036, -5.036, -3.561], [-5.036, -2.518, -3.561], [-5.036, 0.0, -3.561], [-2.518, 0.0, -3.561], [-2.518, -3.777, -2.67], [-2.518, -1.259, -2.67], [-7.553, -3.777, -2.67], [-7.553, -1.259, -2.67], [-2.518, -6.294, -2.67], [-5.036, -3.777, -2.67], [-5.036, -1.259, -2.67], [-7.553, -6.294, -2.67], [-5.036, -6.294, -2.67], [-8.812, -6.294, -1.78], [-1.259, -3.777, -1.78], [-6.294, -6.294, -1.78], [-6.294, -3.777, -1.78], [-6.294, -1.259, -1.78], [-3.777, -6.294, -1.78], [-3.777, -3.777, -1.78], [-3.777, -1.259, -1.78], [-1.259, -1.259, -1.78], [-8.812, -5.036, -0.89], [-1.259, -2.518, -0.89], [-6.294, -5.036, -0.89], [-6.294, -2.518, -0.89], [-6.294, 0.0, -0.89], [-3.777, -5.036, -0.89], [-3.777, -2.518, -0.89], [-3.777, 0.0, -0.89], [-1.259, 0.0, -0.89], [-7.553, -7.553, 0.0], [-7.553, -5.036, 0.0], [-5.036, -7.553, 0.0], [-5.036, -5.036, 0.0], [-5.036, -2.518, 0.0], [-2.518, -7.553, 0.0], [-2.518, -5.036, 0.0], [-2.518, -2.518, 0.0], [-7.553, -2.518, 0.0], [-7.553, -6.294, 0.89], [-7.553, -3.777, 0.89], [-5.036, -6.294, 0.89], [-5.036, -3.777, 0.89], [-5.036, -1.259, 0.89], [-2.518, -6.294, 0.89], [-2.518, -3.777, 0.89], [-2.518, -1.259, 0.89], [-7.553, -1.259, 0.89], [-3.777, -1.259, 1.78], [-6.294, -6.294, 1.78], [-1.259, -1.259, 1.78], [-3.777, -6.294, 1.78], [-3.777, -3.777, 1.78], [-6.294, -1.259, 1.78], [-8.812, -6.294, 1.78], [-8.812, -3.777, 1.78], [-6.294, -3.777, 1.78], [-6.294, -7.553, 2.67], [-6.294, -5.036, 2.67], [-3.777, -7.553, 2.67], [-3.777, -5.036, 2.67], [-3.777, -2.518, 2.67], [-8.812, -7.553, 2.67], [-8.812, -5.036, 2.67], [-1.259, -2.518, 2.67], [-6.294, -2.518, 2.67], [-2.518, -2.518, 3.561], [-2.518, 0.0, 3.561], [-7.553, -2.518, 3.561], [-2.518, -7.553, 3.561], [-2.518, -5.036, 3.561], [-5.036, -2.518, 3.561], [-7.553, -7.553, 3.561], [-7.553, -5.036, 3.561], [-5.036, -5.036, 3.561], [-5.036, -6.294, 4.451], [-7.551, -3.777, 4.448], [-7.552, -6.293, 4.448], [-7.553, -1.259, 4.45], [-5.035, -1.259, 4.451], [-5.037, -3.778, 4.452], [-2.52, -6.293, 4.452], [-2.516, -3.777, 4.452], [-2.517, -1.259, 4.452], [-6.294, -6.299, 5.339], [-6.293, -3.774, 5.34], [-6.292, -1.254, 5.339], [-8.811, -6.296, 5.337], [-8.808, -3.783, 5.337], [-3.778, -1.265, 5.345], [-1.258, -1.256, 5.34], [-3.78, -6.287, 5.347], [-3.78, -3.776, 5.345], [-6.292, -5.037, 6.22], [-1.253, -2.523, 6.214], [-6.285, -2.507, 6.231], [-3.778, -0.01, 6.234], [-8.812, -5.047, 6.232], [-8.812, -7.549, 6.228], [-3.78, -7.54, 6.231], [-3.781, -2.529, 6.243], [-3.78, -5.024, 6.245], [-7.541, -2.5, 7.09], [-7.543, -5.052, 7.095], [-2.51, -2.548, 7.105], [-5.04, -7.552, 7.118], [-5.047, -5.012, 7.134], [-10.064, -7.526, 7.12], [-5.047, -0.023, 7.128], [-5.042, -2.514, 7.167], [-2.517, -5.04, 7.147], [-7.54, -3.774, 7.932], [-2.509, -1.316, 7.956], [-7.546, -6.35, 7.993], [-5.049, -6.24, 7.998], [-7.558, -1.198, 7.981], [-5.045, -1.265, 8.075], [-2.49, -3.796, 8.038], [-5.067, -3.766, 8.076], [-2.513, -6.281, 8.059], [-6.298, -6.31, 8.891], [-8.73, -3.771, 8.854], [-3.716, -1.29, 8.908], [-1.265, -1.24, 8.823], [-6.388, -3.775, 8.946], [-8.768, -6.281, 8.954], [-6.372, -1.247, 8.998], [-3.758, -3.798, 8.979], [-3.819, -6.276, 8.953], [-3.326, -0.036, 9.692], [-0.959, -2.474, 9.624], [-6.705, -5.082, 9.722], [-8.344, -4.993, 9.744], [-3.836, -2.549, 9.775], [-4.162, -7.551, 9.705], [-6.868, -2.513, 9.834], [-8.803, -7.526, 9.809], [-3.76, -5.044, 9.833], [-3.66, -0.246, 10.976], [-1.74, -2.412, 10.753], [-6.233, -5.194, 11.014], [-4.209, -2.564, 10.951], [-8.732, -7.494, 11.037], [-8.712, -4.843, 11.049], [-3.658, -5.032, 11.095], [-6.767, -2.59, 11.187], [-3.704, -7.582, 10.999], [-6.206, -6.716, 12.414], [-8.566, -3.109, 12.302], [-2.305, -1.085, 12.204], [-7.438, -4.965, 12.466], [-3.802, -3.488, 12.685], [-3.567, -6.424, 12.63], [-6.144, -2.583, 13.022], [-8.698, -7.275, 12.982], [-4.262, -1.157, 13.748], [-8.037, -1.149, 13.761], [-5.432, -4.896, 13.807], [-1.865, -4.919, 13.782], [-2.404, -2.593, 14.452], [-7.461, -6.33, 14.567], [-4.866, -7.233, 14.515], [-7.358, -3.497, 14.58], [-9.947, -6.818, 15.321], [-4.884, -3.024, 15.335], [-6.151, -1.138, 15.342], [-3.642, -4.925, 15.382], [-8.681, -4.462, 16.152], [-3.633, -0.662, 16.105], [-6.16, -5.376, 16.154], [-1.127, -1.621, 16.103], [-6.784, -3.011, 16.937], [-4.27, -6.819, 16.924], [-3.003, -3.016, 16.901], [-8.05, -6.822, 16.932], [-4.907, -4.455, 17.709], [-7.422, -0.672, 17.712], [-4.888, -1.613, 17.716], [-2.374, -5.381, 17.697], [-2.381, -1.146, 18.492], [-7.414, -4.919, 18.507], [-6.157, -6.805, 18.511], [-8.68, -3.03, 18.514], [-6.156, -2.558, 19.3], [-3.651, -6.338, 19.313], [-3.625, -3.495, 19.303], [-8.678, -7.277, 19.301], [-4.27, -1.146, 20.094], [-9.302, -4.92, 20.094], [-8.049, -1.14, 20.097], [-5.532, -4.917, 20.099]]}}], "run_times": ["structure search with the learned potential PET-MAD (271 atoms): 1,850 s on 16 vCPUs (AMD EPYC).", "r²SCAN relaxation in our DFT code (271 atoms): 879 s on 16 vCPUs (AMD EPYC).", "r²SCAN single point in our DFT code (271 atoms): 2,068 s on 16 vCPUs (AMD EPYC)."]}